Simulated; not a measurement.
{"formula": "Co3InSnS2", "space_group": "R-3m", "property": "lattice thermal conductivity", "of": {"temperature_K": 300}, "method": {"name": "the phonons' Boltzmann equation with three-phonon, four-phonon and isotope scattering, and wave-like tunnelling between branches, on forces from r²SCAN", "program": "The DFT code, phono3py 4.13 and FourPhonon 1.3, with our own scripts for the force constants", "known_error": "In our test of r²SCAN near 300 K on 44 crystals that are bonded in three dimensions, it lay typically 13% above single crystals' measured values and 50% above polycrystals', and one in ten was off by a factor of 2."}, "notes": ["The crystal is taken as perfectly ordered, and any mixing of its elements on one kind of site, as in a solid solution, would usually lower the conductivity, and greatly if their masses differ widely.", "The conductivity is a mean over directions, for the perfect lattice as it is at 0 K, whether or not that survives to this temperature.", "The force constants were fitted to the forces in 114 randomly displaced supercells, without the long-range forces of Born charges, for which the crystal's gap in r²SCAN is too narrow.", "The strongest bonds set the cubic forces' share, which says little of a loosely held atom.", "The carriers' medians are weighted by the heat that each mode carries, and that of the free path needn't be the product of the other two. These medians follow whichever modes still carry the heat, so more scattering can raise them.", "Branches are counted from the lowest at each wavevector.", "The phonons' mesh has 1,815 wavevectors, and a listed mode's share of the heat is that of all its equivalent wavevectors together. The modes nearest Γ also stand for the longer waves that the mesh misses, so their shares, and those of the lowest frequencies, depend on the mesh.", "Tunnelling between branches is in the conductivity, and is left out of the shares of the heat and of the medians.", "The grains' walls are taken to scatter every phonon. The values by axis within one grain have the bulk crystal's tunnelling.", "Wavevectors q are in the reciprocal axes of the conventional cell.", "The values leave out spin–orbit coupling.", "The remaining notes are on the crystal's structure and ground state.", "r²SCAN puts the magnetic metals Cr, Fe and Co too low in energy beside many of their compounds, so this crystal's energy above the hull may be too high."], "caution": "Some of these results are doubtful; see the notes after them.", "structure": {"cell": {"a": 5.252, "c": 13.528}, "sites": [["Co", "9d", 0.5, 0, 0.5], ["In", "3a", 0, 0, 0], ["Sn", "3b", 0, 0, 0.5], ["S", "6c", 0, 0, 0.279]], "relaxed_in": "r²SCAN", "starting_structure": "a calculated one from the Materials Project"}, "values": {"conductivity_W_per_m_K": 5.0, "conductivity_by_axis_W_per_m_K": {"a": 5.8, "b": 5.8, "c": 3.4}, "isotopically_pure_conductivity_W_per_m_K": 5.1, "conductivity_in_100_nm_grains_W_per_m_K": 4.0, "conductivity_by_axis_within_one_100_nm_grain_W_per_m_K": {"a": 4.7, "b": 4.7, "c": 2.5}, "frequency_below_which_heat_is_carried_in_100_nm_grains_cm-1": {"50%": 115, "90%": 235}, "percent_of_heat_by_the_lowest_three_branches_in_100_nm_grains": 39, "lattice_thermal_diffusivity_mm2_per_s": 2.1, "isochoric_heat_capacity_MJ_per_m3_K": 2.41, "heat_carriers": {"median_free_path_nm": 13, "median_speed_km_per_s": 2.3, "median_lifetime_ps": 6.0, "percent_of_heat_capacity_that_carries_half_the_heat": 3.3}, "frequency_below_which_heat_is_carried_cm-1": {"50%": 97, "90%": 231}, "percent_of_heat_by_frequency_cm-1": {"0 to 50": 26, "50 to 100": 25, "100 to 150": 24, "150 to 200": 11, "200 to 250": 8, "250 to 300": 1, "over 300": 5}, "percent_of_heat_by_branch": {"1": 11, "2": 23, "3": 14, "4": 8, "5": 4, "6": 12, "7 to 21": 28}, "modes_that_carry_the_most_heat": [{"branch": 2, "at": "q = (1/11, 0, 0)", "equivalent_wavevectors": 6, "frequency_cm-1": 22, "speed_km_per_s": 3.2, "lifetime_ps": 55, "percent_of_heat": 2.9}, {"branch": 1, "at": "q = (1/11, 0, 0)", "equivalent_wavevectors": 6, "frequency_cm-1": 20, "speed_km_per_s": 2.9, "lifetime_ps": 59, "percent_of_heat": 2.5}, {"branch": 2, "at": "q = (1/11, 0, 1/5)", "equivalent_wavevectors": 6, "frequency_cm-1": 29, "speed_km_per_s": 3.3, "lifetime_ps": 48, "percent_of_heat": 2.1}, {"branch": 3, "at": "q = (1/11, 0, 0)", "equivalent_wavevectors": 6, "frequency_cm-1": 37, "speed_km_per_s": 5.4, "lifetime_ps": 11, "percent_of_heat": 1.6}, {"branch": 2, "at": "q = (1/11, 1/11, 1/5)", "equivalent_wavevectors": 12, "frequency_cm-1": 40, "speed_km_per_s": 3.0, "lifetime_ps": 22, "percent_of_heat": 1.3}, {"branch": 1, "at": "q = (1/11, 0, 1/5)", "equivalent_wavevectors": 6, "frequency_cm-1": 25, "speed_km_per_s": 2.8, "lifetime_ps": 39, "percent_of_heat": 1.2}, {"branch": 3, "at": "q = (1/11, 0, 1/5)", "equivalent_wavevectors": 6, "frequency_cm-1": 41, "speed_km_per_s": 4.8, "lifetime_ps": 12, "percent_of_heat": 1.1}, {"branch": 1, "at": "q = (0, 1/11, 1/5)", "equivalent_wavevectors": 6, "frequency_cm-1": 24, "speed_km_per_s": 2.8, "lifetime_ps": 34, "percent_of_heat": 1.1}], "heat_capacity_weighted_anharmonic_linewidth_percent_of_frequency": 1.3, "cubic_forces_at_classical_thermal_displacements_percent_of_harmonic": 17, "four_phonon_percent_of_heat_carrying_phonons_scattering": 14, "tunnelling_percent_of_conductivity": 3}, "ground_state": {"method": "r²SCAN", "program": "dft", "energy_above_hull_meV_per_atom": 34, "magnetic_order": "none"}, "notes_on_the_results": {"notes": ["The conductivity would be 29% higher without four-phonon scattering, and 1% higher in the relaxation-time approximation. The rise without four-phonon scattering is more than those collisions' share suggests, partly since it rests on modes with little other scattering, which are sampled coarsely.", "Our own correction for the longest sound waves, which phono3py's mesh samples poorly, gives 7% of the conductivity.", "Tunnelling isn't calculated again for the mean values without four-phonon scattering, with one isotope of each element and in grains, but is held at 0.15 W/(m K).", "By the fitted force constants, the lowest optical mode at Γ is 68 cm⁻¹, moving the atoms mostly along c, with 75% of its kinetic energy on Sn and 13% on Co; and the lowest mode of the waves that double the cell, at q = (0, 1/2, 1), is 43 cm⁻¹, with 72% of its kinetic energy on Sn and 22% on In.", "A separate calculation of its harmonic spectrum, by frozen waves, found no imaginary mode at its own wavevectors.", "The remaining notes are on the crystal's structure and ground state.", "In r²SCAN, a gap as narrow as this crystal's is often half the real one, or less."]}, "run_times": {"this_property": ["Drawing of randomly displaced supercells: 1 s on 4 vCPUs (AMD EPYC).", "r²SCAN single point, 118 runs: from 13 s (21 atoms, 50 k-points) to 50 s (35 atoms, 80 k-points) on 16 vCPUs, summing to 48 min.", "phono3py and FourPhonon, phonon Boltzmann transport with three-phonon scattering and randomly sampled four-phonon processes, after a fit of force constants to given forces (7 atoms, 1,815 three-phonon q-points): 2.8 min on 16 vCPUs (Intel Xeon).", "Together these used 14 vCPU-hours."]}}